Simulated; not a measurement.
{"formula": "Ga2O3", "space_group": "R-3c", "property": "Seebeck coefficient against doping and temperature", "of": {"carriers": "holes"}, "method": {"name": "Boltzmann equation at a constant relaxation time, on r²SCAN's bands with spin–orbit coupling", "program": "The DFT code and BoltzTraP2 26.3.1", "known_error": "In our only tests with gaps over 1 eV in r²SCAN, on three oxides and TiCoSb, whose gaps reach 2.2 eV, it fell short of all 14 measured coefficients, typically by a third."}, "notes": ["BoltzTraP2 interpolated the bands from 205 k-points that symmetry leaves distinct, and misses further points near the edges by about 3 meV.", "Each mass is that of one parabolic band with as many holes and the same conductivity or Seebeck coefficient.", "The values without an axis are for grains of all orientations side by side.", "While one sign of carrier conducts, the coefficient depends on how the relaxation time changes with energy, and not on its length. The second set of values has scattering in proportion to the density of states, which in doped crystals missed measurements by more, nearly always falling short, and sometimes had the wrong sign.", "Doping only moves the Fermi level in the static crystal's bands, which is crude at 10²¹ per cm³. Phonon drag and polarons are left out, and whether the crystal can be so doped or so heated isn't calculated.", "The remaining notes are on the crystal's structure and ground state.", "The measured crystal that matches it was made under high pressure, and may be only metastable at normal pressure.", "A real form can lie above another if it is made at high pressure or temperature. DFT can also misrank two forms, as r²SCAN puts rutile above anatase, and hcp Co above bcc.", "The gap in r²SCAN is typically 20 to 30% too narrow, by our tests."], "caution": "Some of these results are doubtful; see the notes after them.", "structure": {"cell": {"a": 4.984, "c": 13.443}, "sites": [["Ga", "12c", 0, 0, 0.1446], ["O", "18e", 0.3036, 0, 0.25]], "relaxed_in": "r²SCAN", "starting_structure": "a measured one from the Crystallography Open Database"}, "values": {"net_doping_per_cm3": [1e+18, 1e+19, 1e+20, 1e+21], "seebeck_coefficient_microvolt_per_K": {"300 K": [730, 532, 335, 151], "600 K": [824, 626, 428, 237], "900 K": [881, 683, 485, 290]}, "seebeck_coefficient_with_scattering_by_density_of_states_microvolt_per_K": {"300 K": [674, 476, 281, 110], "600 K": [764, 565, 368, 176], "900 K": [819, 621, 423, 228]}, "seebeck_coefficient_by_axis_microvolt_per_K": {"a": {"300 K": [722, 523, 327, 144], "600 K": [814, 616, 418, 226], "900 K": [874, 676, 478, 284]}, "c": {"300 K": [747, 549, 352, 165], "600 K": [841, 642, 445, 252], "900 K": [892, 693, 495, 299]}}, "conductivity_over_relaxation_time_1e18_per_ohm_m_s": {"300 K": [0.015, 0.15, 1.4, 13], "600 K": [0.011, 0.11, 1.1, 11], "900 K": [0.0089, 0.089, 0.89, 8.6]}, "conductivity_over_relaxation_time_by_axis_1e18_per_ohm_m_s": {"a": {"300 K": [0.015, 0.15, 1.4, 13], "600 K": [0.01, 0.1, 1.0, 9.5], "900 K": [0.0079, 0.079, 0.78, 7.5]}, "c": {"300 K": [0.015, 0.15, 1.5, 14], "600 K": [0.013, 0.13, 1.3, 13], "900 K": [0.011, 0.11, 1.1, 11]}}, "fermi_level_below_the_valence_band_top_eV": {"300 K": [-0.16, -0.1, -0.04, 0.04], "600 K": [-0.38, -0.26, -0.14, -0.01], "900 K": [-0.62, -0.44, -0.26, -0.08]}, "conductivity_mass_in_electron_masses": {"300 K": [1.9, 1.9, 1.9, 2.1], "600 K": [2.5, 2.5, 2.5, 2.7], "900 K": [3.2, 3.2, 3.2, 3.3]}, "seebeck_mass_in_electron_masses": {"300 K": [6.3, 6.3, 6.3, 6.2], "600 K": [6.5, 6.5, 6.5, 6.5], "900 K": [6.7, 6.7, 6.7, 6.8]}, "highest_power_factor_over_relaxation_time_1e10_W_per_m_K2_s": {"300 K": 30, "600 K": 59, "900 K": 72}, "doping_at_that_power_factor_per_cm3": {"300 K": 9e+20, "600 K": 1e+21, "900 K": 1e+21}, "seebeck_coefficient_at_that_power_factor_microvolt_per_K": {"300 K": 160, "600 K": 237, "900 K": 290}, "gap_of_these_bands_eV": 3.55}, "ground_state": {"method": "r²SCAN", "program": "dft", "energy_above_hull_meV_per_atom": 18, "magnetic_order": "none"}, "notes_on_the_results": {"notes": ["The bands have a gap of 3.55 eV, against a gap of 3.55 eV without spin–orbit coupling.", "Within 0.3 eV of their top, the valence bands have maxima at a point near k = (0.17, 0.17, 0) (6 valleys), at the zone-boundary point k = (0, 0.5, 1) (3 valleys, 0.15 eV lower), at the zone-boundary point k = (0.5, 0, 0.5) (3 valleys, 0.15 eV lower), at the zone-boundary point k = (0, 0.5, 1) (3 valleys, 0.24 eV lower) and further off at other points. Here k is in the reciprocal axes of the conventional cell. Valleys with a barrier of under 15 meV between them count as one.", "The highest power factor is sought among the dopings of 10¹⁷ to 10²¹ per cm³ that give the coefficient the carriers' own sign, and leave the Fermi level within 0.5 eV of the gap. At 600 and 900 K it is still rising at one of those limits.", "The remaining notes are on the crystal's structure and ground state.", "The crystal lies 18 meV per atom above another structure of this formula, a measured one (COD 2004987) in space group C2/m."]}, "run_times": {"this_property": ["r²SCAN+SOC single point with band energies, 2 runs (10 atoms, 98 k-points): 16 s (bands at 49 k-points) and 28 s (bands at 178 k-points) on 16 vCPUs (AMD EPYC).", "r²SCAN+SOC single point with band energies (10 atoms, 98 k-points, bands at 18 k-points): 31 s on 4 vCPUs (AMD EPYC).", "BoltzTraP2, band interpolation and Boltzmann transport (10 atoms, 10 bands, 205 irreducible k-points): 11 s on 4 vCPUs (AMD EPYC).", "BoltzTraP2, band interpolation and search for valleys (10 atoms, 10 bands, 205 irreducible k-points): 5 s on 4 vCPUs (AMD EPYC).", "Together these used 15 vCPU-minutes."]}}